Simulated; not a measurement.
{"formula": "TmIr2", "space_group": "Fd-3m", "property": "surface energy and work function", "of": {"face": "(1 0 0)", "termination": "half a plane of Ir, with Tm at 0.93 Å beneath it as cut"}, "method": {"name": "r²SCAN on a slab", "program": "our DFT code", "known_error": "In our r²SCAN tests, work functions were 0.2 eV too low on average and up to 0.7 (37 faces of 16 crystals), and five elements' mean surface energies within 21% of measurement; compounds' are untested."}, "notes": ["The surface stress is rough: in our test on one face of a metal, it went from 0.8 to 1.9 N/m with the mesh and the thickness.", "The cut leaves half of one plane on each side, and a face that ends in a whole plane can have very different values.", "The cut breaks 35.8 Tm–Ir (3.10 Å), 14.3 Ir–Ir (2.64 Å) and 7.2 Tm–Tm (3.24 Å) bonds per nm², for the two new faces together.", "The slab is bare and stoichiometric. A learned potential (PET-OMat) chose its cut and starting positions, from which r²SCAN relaxed it. A reconstruction may have been missed, and no other thickness was tried.", "The values leave out spin–orbit coupling.", "The remaining notes are on the crystal's structure and ground state.", "A real form can lie above another if it is made at high pressure or temperature. DFT can also misrank two forms, as r²SCAN puts rutile above anatase, and hcp Co above bcc.", "Tm is calculated as trivalent, with its 4f electrons held in the core, so their moment and levels are left out. Its PAW file is pslibrary's, regenerated with an added f projector that was set by agreement with VASP.", "The ground state's values with spin–orbit coupling are our DFT code's without it, plus the changes that VASP finds in r²SCAN, since our DFT code can't add it with our PAW files that hold 4f electrons in the core."], "caution": "The crystal's structure or ground state is in some doubt; see the notes after the results.", "structure": {"origin_choice": 2, "cell": {"a": 7.478}, "sites": [["Tm", "8a", 0.125, 0.125, 0.125], ["Ir", "16d", 0.5, 0.5, 0.5]], "relaxed_in": "r²SCAN", "starting_structure": "a measured one from the Crystallography Open Database", "slab": {"atoms": 48, "thickness_A": 15.0, "surface_cell": {"a": 5.29, "b": 10.57, "gamma": 90.0}}}, "values": {"surface_energy_J_per_m2": 2.26, "work_function_eV": 4.11, "tensile_surface_stress_averaged_over_directions_N_per_m": 2.4, "outer_atoms_move_out_from_slab_middle_A": {"Ir": -0.18}}, "ground_state": {"method": "r²SCAN", "program": "our DFT code", "energy_above_hull_meV_per_atom": 14, "magnetic_order_without_4f_moments": "none"}, "notes_on_the_results": {"notes": ["Another cut of this face gives 2.29 J/m², as the mean of its two sides.", "Another cut of this face gives 2.17 J/m².", "The remaining notes are on the crystal's structure and ground state.", "The crystal lies 14 meV per atom above another structure of this formula, one from OQMD in space group P6_3/mmc.", "Spin–orbit coupling takes the ground state's density of states at the Fermi level from 0.54 to 0.65 per eV per atom."]}, "run_times": {"this_property": ["The learned potential PET-OMat, first guess at the structure, which DFT may not use (6 atoms): 8 s on 4 vCPUs (Intel Xeon).", "The learned potential PET-OMat, screening and relaxations of candidate slabs, 3 runs (at most 112 atoms): from 40 s (1 face) to 2.0 min (7 faces) on 16 vCPUs, summing to 3.4 min.", "Our DFT code, r²SCAN relaxation in a fixed cell, 6 runs (cell with vacuum): from 31 s (24 atoms, 49 k-points, 5 steps) to 1.7 min (30 atoms, 28 k-points, 6 steps) on 16 vCPUs (AMD EPYC), summing to 7.2 min.", "Our DFT code, r²SCAN single point, 7 runs: from 33 s (24 atoms, 121 k-points, cell with vacuum) to 1.8 min (30 atoms, 66 k-points, cell with vacuum) on 16 vCPUs (AMD EPYC), summing to 8.5 min.", "Our DFT code, r²SCAN single point, 2 runs (6 atoms): 55 s (1,936 k-points) and 91 s (1,914 k-points) on 4 vCPUs (AMD EPYC).", "Our DFT code, r²SCAN relaxation in a fixed cell, 2 runs (cell with vacuum, 6 steps): 2.0 min (60 atoms, 21 k-points) and 2.1 min (48 atoms, 28 k-points) on 16 vCPUs.", "Our DFT code, r²SCAN single point (60 atoms, 44 k-points, cell with vacuum): 7 s on one H100 GPU.", "Our DFT code, r²SCAN single point, 2 runs: 3.5 min (12 atoms, 1,276 k-points) and 5.8 min (48 atoms, 66 k-points, cell with vacuum) on 16 vCPUs (Intel Xeon).", "Our DFT code, r²SCAN single point, 3 runs: from 32 s (6 atoms, 2,178 k-points) to 5.2 min (12 atoms, 1,056 k-points) on 4 vCPUs, summing to 7.5 min.", "Together these used 9.4 vCPU-hours and 7 s of an H100.", "These runs were for 8 cuts of its faces together."]}}